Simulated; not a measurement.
{"formula": "HfZrAu6", "space_group": "C2/m", "property": "orbital make-up of the electronic states", "method": {"name": "r²SCAN, with Löwdin's projections of the states", "program": "our DFT code", "known_error": "In our tests on 61 crystals, our DFT code and VASP agreed within 0.05 eV on a centre and 1 point on a share nine times in ten, but another choice of orbitals often changes a share by 10 to 60% of itself, and typically moves a centre by 0.1 eV, or by 0.3 for an early metal's d and 0.7 for a metal's p."}, "notes": ["Our DFT code projects the states on free atoms' orbitals, made orthogonal by Löwdin's method, and our own script averages over energy, so counts and shares are approximate.", "A shell's centre is the mean energy of the middle 80% of its filled states, over all its element's atoms, and its marks are the means around their 10% and 90% points. Its count includes its share of the bonds, so a formally empty shell has one too.", "Energies are from the Fermi level, and states are counted down to −12 eV, or −17 for Hf 5d and Zr 4d. A shell may have gaps between its marks, so its centre is a mean and needn't be a level. Weight in a distant band can pull a mark far out, and the centre too.", "Densities of states are of both spins, and are converged to about 5%, except beside narrow peaks and in dips. Those at the Fermi level are averaged over about 0.1 eV, so beside a steep edge they take in its tail.", "The rest of the states lies in shells that aren't named, such as most elements' outer s, or in no orbital, as between the atoms. Most metals' empty p shells aren't projected on, so their neighbours' counts and shares take in part of that weight.", "These states are calculated without spin–orbit coupling, which would split Au 5d and Hf 5d."], "structure": {"cell": {"a": 8.825, "b": 4.354, "c": 8.705, "beta": 119.55}, "sites": [["Hf", "2a", 0, 0, 0], ["Zr", "2c", 0, 0, 0.5], ["Au", "4i", 0.2495, 0, 0.3721], ["Au", "4i", 0.2505, 0, 0.8777], ["Au", "4i", 0.4976, 0, 0.7494]], "relaxed_in": "r²SCAN", "starting_structure": "a calculated one from the Alexandria database"}, "values": {"filled_shells": {"Hf 5d": {"electrons_per_atom": 3.1, "centre_eV": -3.25, "lower_mark_eV": -6.9, "upper_mark_eV": -0.3}, "Zr 4d": {"electrons_per_atom": 3.1, "centre_eV": -2.93, "lower_mark_eV": -6.7, "upper_mark_eV": -0.3}, "Au 5d": {"electrons_per_atom": 9.6, "centre_eV": -5.03, "lower_mark_eV": -6.7, "upper_mark_eV": -3.2}}, "states_at_the_fermi_level_per_eV_per_atom": 0.48, "mean_states_per_eV_per_atom_in_ranges_from_the_fermi_level": {"−1.5 to 0 eV": 0.45, "−0.3 to 0 eV": 0.43, "0 to 0.3 eV": 0.53, "0 to 1.5 eV": 0.44}, "shares_at_the_fermi_level_percent": {"Zr 4d": 32, "Hf 5d": 27, "Au 5d": 14, "the rest": 27}, "states_at_the_fermi_level_per_eV_per_atom_of_its_element": {"Hf 5d": 1.03, "Zr 4d": 1.22, "Au 5d": 0.091}}, "ground_state": {"method": "r²SCAN", "program": "our DFT code", "energy_above_hull_meV_per_atom": 57, "magnetic_order": "none"}, "notes_on_the_results": {"notes": ["Within 1.5 eV of the Fermi level the density of states, per eV and atom and averaged over about 0.1 eV, is highest (0.84) at the upper end of that range. Within 1.5 eV of the Fermi level it is lowest (0.28) at +0.90 eV."]}, "run_times": {"this_property": ["Our DFT code, r²SCAN single point with density of states (8 atoms, 10×10×10 k-mesh, 17×17×17 k-mesh for the density of states): 53 s on 16 vCPUs (AMD EPYC)."]}}